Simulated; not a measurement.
{"formula": "LaIn3", "space_group": "Pm-3m", "property": "optical response and colour of a metal", "method": {"name": "r²SCAN", "program": "dft", "known_error": "In our tests on 21 metals, its reflectance near 633 nm missed the measured one by 4 percentage points in the median, but by 19 to 28 in copper, TiN and AuAl₂, and in an earlier test by 38 in VN."}, "notes": ["The spectrum is that of independent particles, without local fields or spin–orbit coupling. The free electrons' damping isn't calculated, but taken as 0.1 eV. The transitions between bands are smeared by 0.1 eV, and their lifetimes, which would smooth peaks and dips, are left out.", "A reflectance is a flat surface's at normal incidence, and the colour is that of its mirror reflection in daylight. They and ε are means over polarisations. The film is free-standing and has that mean ε, and the sunlight is AM1.5G. The sphere is far smaller than the wavelength, and a value for a range is a mean over photon energy.", "r²SCAN misplaces the f levels of La, so the transitions from or to them are unreliable.", "The lowest plasmon is taken as the first energy at which ε₁ rises through zero with an ε₂ under 2, or under 5 if that zero is sharp. The strongest peak of energy loss can lie far higher. Over 8 eV ε₁ often grazes zero, so the plasmon can be many eV wide, and another zero could have counted. Its energy hasn't been tested against measurement.", "The remaining notes are on the crystal's structure and ground state.", "A real form can lie above another if it is made at high pressure or temperature. DFT can also misrank two forms, as r²SCAN puts rutile above anatase, and hcp Co above bcc."], "caution": "The crystal's structure or ground state is in some doubt; see the notes after the results.", "values": {"unscreened_plasma_energy_of_free_electrons_eV": 5.83, "lowest_plasmon_eV": 11.81, "interband_onset_eV": null, "reflectance_percent": {"450 nm": 70, "550 nm": 75, "633 nm": 74, "650 nm": 74}, "permittivity_at_633_nm": {"ε1": -20, "ε2": 24}, "interband_ε2": {"0.5 eV": 42, "0.75 eV": 22, "1 eV": 44, "1.25 eV": 42, "1.5 eV": 39, "2 eV": 22, "3 eV": 6.2, "5 eV": 8.4}, "plasmonic_quality_−ε1/ε2_at_633_nm": 0.85, "colour_CIELAB": {"L*": 89, "a*": -1, "b*": 4, "C*": 4}, "sunlight_absorbed_by_an_opaque_piece_percent": 28, "daylight_through_a_10_nm_film_percent": 22, "absorption_of_a_small_sphere_in_water_um2_per_um3": {"400 to 700 nm": 17, "700 to 1350 nm": 3.3}, "mean_interband_ε2_from_800_to_2500_nm": 36}, "structure": {"cell": {"a": 4.767}, "sites": [["La", "1a", 0, 0, 0], ["In", "3c", 0, 0.5, 0.5]], "relaxed_in": "r²SCAN", "starting_structure": "a calculated one from the Materials Project"}, "ground_state": {"method": "r²SCAN", "program": "dft", "energy_above_hull_meV_per_atom": 10, "magnetic_order": "none"}, "notes_on_the_results": {"notes": ["With the transitions between bands, the lowest plasmon lies at 11.81 eV, where the mean ε₁ rises through zero and ε₂, with the free electrons' part, is 0.19.", "Up to 8 eV, the mean ε₂ of the transitions between bands has local peaks of 46 at 1.1 eV and 9.2 at 4.4 eV. It is already over 1 at 0.3 eV, the lowest energy that is looked at, so no onset is given. A clear window, in which it stays under 1 just above the plasmon, is looked for only where the plasmon lies under 5 eV.", "Between 0.5 and 5 eV, a small sphere of it in water absorbs with its most prominent peak at 3.72 eV, where its cross-section for each volume is 57 μm² per μm³ and ε is −2.2 + 6.7i. The sphere's plasmon needs ε₁ near −3.5 and a small ε₂.", "The remaining notes are on the crystal's structure and ground state.", "The crystal lies 10 meV per atom above another structure of this formula, one built by analogy with a form of LaAl₃, in space group P6_3/mmc."]}, "run_times": {"this_property": ["r²SCAN single point with independent-particle optics (4 atoms, 9×9×9 k-mesh, 43 empty bands): 1.7 min on 4 vCPUs (AMD EPYC)."]}}